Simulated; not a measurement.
{"formula": "Ba3Ag2Si4", "space_group": "C2/m", "property": "electric field gradients and quadrupole couplings", "method": {"name": "r²SCAN", "program": "dft", "known_error": "In our tests on 74 crystals, none a known magnet or with a U, 83 quadrupole couplings lay typically 10% from the measured ones, but small ones can be far off, and in four salts with nearly degenerate d orbitals Fe's Mössbauer splittings were mostly 1.6 to 3 times too large."}, "notes": ["The gradients are for atoms at rest. Vzz is the tensor's principal value of largest size. A coupling is the size of eQVzz/h, for the isotope's tabulated quadrupole moment Q (Stone, IAEA, INDC(NDS)-0833, 2021). A site's number counts its element's sites in the structure's order.", "The gradients are those of the magnetic state, whose order, uneven filling of the orbitals or slight distortion can give a site a gradient or an asymmetry that the structure's symmetry forbids. Where it makes a site's atoms differ, the largest is given. An NQR line leaves out the hyperfine field of that order, which would split it."], "caution": "Some of these results are doubtful; see the notes after them.", "values": {"sites": {"Ba1": {"Vzz_1e21_V_per_m2": -4.39, "asymmetry": 0.17, "Vzz_axis": "at 51° to its shortest bond (to Ag)", "isotope": "137Ba", "quadrupole_coupling_size_MHz": 25.0, "highest_NQR_line_MHz": 12.6}, "Ba2": {"Vzz_1e21_V_per_m2": -6.62, "asymmetry": 0.38, "Vzz_axis": "at 45° to its shortest bond (to Si)", "isotope": "137Ba", "quadrupole_coupling_size_MHz": 37.8, "highest_NQR_line_MHz": 19.3}, "Ag": {"Vzz_1e21_V_per_m2": 15.3, "asymmetry": 0.45}, "Si1": {"Vzz_1e21_V_per_m2": -0.8, "asymmetry": 0.07}, "Si2": {"Vzz_1e21_V_per_m2": 2.73, "asymmetry": 0.42}}}, "structure": {"cell": {"a": 12.593, "b": 4.271, "c": 9.145, "beta": 94.71}, "sites": [["Ba", "2a", 0, 0, 0], ["Ba", "4i", 0.3328, 0, 0.3323], ["Ag", "4i", 0.3896, 0, 0.723], ["Si", "4i", 0.0493, 0, 0.398], ["Si", "4i", 0.2783, 0, 0.9454]], "relaxed_in": "r²SCAN", "starting_structure": "a calculated one from the Alexandria database"}, "ground_state": {"method": "r²SCAN", "program": "dft", "energy_above_hull_meV_per_atom": 67, "magnetic_order": "ferromagnetic", "kind_of_order_is_decided_in_this_method": false}, "notes_on_the_results": {"notes": ["At Ag, Si1 and Si2, a coarser mesh of k-points may change the gradient by up to a quarter, or by 0.04 × 10²¹ V/m² where it is small.", "The remaining notes are on the crystal's structure and ground state.", "The magnetic order is undecided, since no order with opposed spins was tried. DFT often gives a metal weak moments that the real one lacks, so this one's may not be real."]}, "run_times": {"this_property": ["r²SCAN single point with electric field gradients, 2 runs (9 atoms, spin-polarised): 34 s (750 k-points) and 75 s (1,764 k-points) on 16 vCPUs (AMD EPYC)."]}}